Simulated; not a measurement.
{"material": "amorphous SiO₂/largely crystalline HfO₂ with an oxide layer of 75% Yb and 25% Ba", "family": "dipole layers between amorphous silica and largely crystalline hafnia", "design": {"dopant": "Ba", "codopant": "Yb", "share": 75}, "added_cations_1e14_per_cm2": {"Ba": 1.81, "Yb": 5.44}, "method": "Learned potentials made this structure. NEP89 quenched the two films, and PET-MAD relaxed them, and then, with every mass set to 25 u, melted the middle of the stack at 5000 K, held it at 3200 K for 4.5 ps, cooled it to 1400 K in 9 ps and then to 100 K, and relaxed it. r²SCAN in VASP at 420 eV (PAW, Γ point, dipole correction) then relaxed it for up to 12 steps, towards 0.12 eV/Å. Atoms tagged 0 stayed where the potentials put them, and those tagged 2 moved as one body. A threshold shift is the vacuum step of a blank, which is the same stack with a layer of HfO₂, less this stack's. The learned potential is poor for open 4f shells, so it melted Lu in place of Yb, and only the DFT relaxation tells the two apart. There Yb is trivalent, with its 4f electrons held in the core, so their levels are left out of the gap. Our DFT code has no PAW file of Eu, Gd or Yb with 4f in the core, so VASP calculated these cells. The undoped ones are our DFT code's.", "check_against_measurements": "This method missed its check: for six elements, differences between mean shifts were 0.32 V off, where 0.25 was allowed and predicting no change gives 0.44. That supports a large change's direction, and not its size. The other quantities are unchecked. No measured shift was compared for Ba. No measured shift was compared for Yb.", "limits": "There is no silicon channel, gate metal or fixed charge, and the layer was put at the interface by hand. The potentials have no explicit long-range electrostatics. PET-MAD's energies favour large dipoles more than r²SCAN's do, so it probably exaggerates differences between layers. The slab's free faces can set its gap. The melt's height is fixed by an assumed volume for each oxide, which the added thickness mostly repeats.", "note": "This is one small glass. Its step scatters from glass to glass by 0.6 to 1.2 V, depending on the layer, so only the mean of many is a prediction. A state's shares are of its weight inside VASP's PAW spheres, and another division would give other shares.", "zero_of_the_shifts": "The blank only adds HfO₂ to HfO₂, which should shift nothing, yet its vacuum step lies 0.26 ± 0.05 V from that of the stack with no layer, for an unknown cause. So the zero of these shifts is unsure by about that much, and those from the blank were mostly more negative than the measured ones.", "threshold_shift_of_all_cells_V": {"mean": -0.688, "standard_error": 0.084, "cells": 128, "mean_from_the_stack_with_no_layer": -0.423}, "r2SCAN": {"vacuum_step_hafnia_less_silica_eV": -0.832, "slab_gap_eV": 4.35, "highest_filled_state_shares": {"O": 0.91, "Si": 0.0, "Hf": 0.06, "Ba": 0.0, "Yb": 0.02}, "lowest_empty_state_shares": {"O": 0.14, "Si": 0.0, "Hf": 0.86, "Ba": 0.0, "Yb": 0.0}, "threshold_shift_V": -0.586, "largest_force_left_eV_per_angstrom": 0.198, "dopants": {"Ba": {"effective_coordination_number": 6.81, "oxygen_bond_angstrom": 2.809, "share_of_its_oxygens_on_Si": 0.92, "share_of_its_oxygens_on_Hf": 0.23}, "Yb": {"effective_coordination_number": 5.23, "oxygen_bond_angstrom": 2.199, "share_of_its_oxygens_on_Si": 0.62, "share_of_its_oxygens_on_Hf": 0.55}}, "Si_O_Si_bridges": 38, "oxygens_on_one_Si": 20, "O_O_bonds": 0}, "structure_from_the_learned_potentials": {"cell_angstrom": [10.5, 10.5, 29.0], "elements": "O O O O O O Si O O O O O Si Si O O Si O O Si O O Si Si O O O Si O Si Si O O O O O Si O O O Si O O Si Si Si O Si Si Si Si Si O O Si Si O O O O O Si O O Si O O O O O O O Hf O Hf Hf O Hf Hf Hf O Hf O O O O O O O Hf Hf O Hf Hf O O O O Hf O O O Hf O O O O Hf O O O O O Hf O O O Hf Hf Hf O Hf O O O Hf Hf O O O O O O O O O O Hf Hf O O O Hf O Ba Yb O O O Ba O O Yb O O O Yb Yb Yb O O O Yb", "tags": "1101110100001111010000111111010101100110101000101111100111111001100000012111212122221221212121112122112121121112211121111222212211221222212111221111111111111111111", "positions_angstrom": [[5.179, 1.712, 13.539], [1.319, 5.236, 11.113], [5.738, 10.232, 6.145], [7.217, 3.629, 14.785], [9.482, 2.539, 15.243], [6.997, 0.571, 11.348], [6.43, 6.566, 7.373], [7.692, 6.325, 10.998], [1.25, 0.537, 7.258], [0.655, 1.933, 5.138], [3.642, 8.702, 6.583], [6.142, 5.999, 8.895], [1.124, 0.245, 15.022], [6.2, 5.834, 10.491], [10.072, 1.295, 8.968], [5.165, 8.931, 10.949], [0.728, 7.141, 7.774], [2.198, 1.619, 9.402], [9.621, 7.134, 5.227], [8.644, 1.46, 8.112], [10.139, 5.967, 7.532], [3.02, 0.403, 5.465], [10.429, 2.544, 16.545], [5.988, 0.593, 14.405], [4.85, 6.61, 11.021], [7.563, 0.988, 14.371], [10.196, 7.364, 11.63], [4.089, 2.963, 13.628], [0.461, 9.756, 5.032], [2.948, 8.783, 16.45], [0.999, 1.764, 8.295], [5.945, 4.314, 10.978], [2.16, 6.698, 7.122], [0.853, 7.328, 9.355], [4.516, 0.922, 10.66], [4.944, 6.432, 6.659], [1.363, 0.512, 5.642], [7.826, 2.446, 9.086], [1.057, 0.998, 13.612], [7.773, 0.113, 7.886], [3.39, 0.473, 9.501], [8.379, 9.39, 5.716], [5.852, 9.768, 13.319], [7.14, 9.61, 6.773], [4.124, 10.233, 6.522], [3.674, 7.267, 7.294], [0.861, 3.868, 16.51], [10.28, 2.947, 6.122], [1.066, 6.794, 10.857], [8.696, 6.863, 12.167], [3.83, 8.066, 10.366], [5.578, 10.397, 11.389], [4.796, 4.432, 13.799], [0.056, 8.493, 7.179], [9.87, 8.713, 5.726], [6.728, 8.322, 13.729], [5.541, 0.144, 15.867], [2.549, 7.445, 11.272], [3.854, 9.212, 17.805], [8.674, 2.641, 12.685], [3.125, 2.633, 14.871], [9.252, 5.818, 6.175], [8.962, 2.128, 6.66], [5.883, 6.964, 13.75], [8.177, 2.513, 14.244], [9.746, 4.379, 5.531], [3.961, 7.389, 8.889], [6.796, 8.162, 7.436], [7.65, 5.815, 6.581], [4.055, 0.388, 8.016], [0.745, 3.134, 7.438], [2.933, 9.502, 9.962], [5.172, 6.79, 22.437], [8.659, 7.028, 20.312], [4.101, 6.091, 14.837], [8.721, 5.807, 18.576], [5.171, 2.906, 23.911], [7.109, 8.38, 19.877], [3.421, 4.202, 23.541], [10.484, 8.601, 19.798], [1.672, 2.907, 23.913], [6.923, 9.453, 23.538], [10.422, 0.423, 22.152], [6.921, 2.952, 21.956], [2.601, 5.928, 13.613], [5.174, 8.158, 23.908], [5.171, 0.098, 23.963], [2.504, 10.041, 15.544], [3.42, 2.951, 21.956], [2.793, 3.027, 16.761], [3.422, 9.453, 23.538], [10.4, 7.214, 18.334], [6.919, 4.202, 23.541], [10.283, 3.133, 19.871], [6.652, 9.899, 18.487], [6.917, 4.802, 18.327], [3.422, 0.424, 22.149], [7.062, 1.979, 18.271], [8.67, 6.788, 22.439], [10.425, 8.203, 21.952], [1.712, 9.504, 19.781], [9.757, 9.722, 17.921], [10.422, 9.45, 23.54], [1.553, 2.15, 20.342], [3.423, 5.675, 22.152], [5.71, 6.159, 16.366], [5.16, 1.67, 20.214], [1.671, 6.788, 22.436], [1.696, 7.766, 16.746], [5.004, 4.238, 19.869], [8.582, 4.288, 20.096], [8.672, 8.157, 23.91], [8.671, 0.099, 23.968], [6.837, 3.292, 19.793], [4.825, 3.22, 17.131], [1.697, 6.939, 20.169], [10.422, 2.95, 21.959], [8.456, 0.532, 18.715], [1.682, 5.965, 18.067], [3.44, 2.778, 19.866], [1.039, 1.384, 16.26], [5.173, 1.539, 22.438], [3.423, 8.202, 21.954], [1.671, 5.348, 23.964], [5.171, 5.348, 23.965], [4.885, 5.059, 17.93], [1.672, 1.538, 22.44], [8.673, 2.908, 23.913], [7.395, 8.443, 15.217], [7.425, 7.47, 18.123], [8.668, 5.348, 23.967], [6.92, 5.674, 22.151], [0.15, 4.818, 18.872], [6.925, 8.203, 21.953], [1.671, 8.157, 23.907], [6.924, 0.426, 22.15], [1.672, 0.098, 23.966], [3.28, 8.22, 19.753], [10.421, 4.202, 23.542], [3.179, 1.616, 18.188], [5.228, 7.697, 20.229], [9.004, 6.056, 16.509], [8.674, 1.54, 22.442], [10.419, 5.675, 22.153], [0.749, 3.821, 13.406], [7.248, 2.679, 11.005], [10.451, 9.617, 14.987], [3.58, 6.657, 18.475], [7.97, 8.302, 12.645], [9.778, 10.351, 12.33], [8.701, 9.66, 20.222], [3.16, 5.186, 16.402], [5.917, 8.383, 16.821], [2.711, 4.199, 18.616], [4.08, 8.039, 15.548], [8.728, 1.762, 20.318], [3.428, 5.191, 11.837], [5.201, 1.009, 17.848], [7.477, 5.636, 15.112], [8.844, 5.894, 13.415], [9.781, 2.209, 17.998], [3.182, 3.136, 12.313], [9.835, 8.183, 16.448]]}, "structure_after_r2SCAN": {"cell_angstrom": [10.5, 10.5, 29.0], "elements": "O O O O O O Si O O O O O Si Si O O Si O O Si O O Si Si O O O Si O Si Si O O O O O Si O O O Si O O Si Si Si O Si Si Si Si Si O O Si Si O O O O O Si O O Si O O O O O O O Hf O Hf Hf O Hf Hf Hf O Hf O O O O O O O Hf Hf O Hf Hf O O O O Hf O O O Hf O O O O Hf O O O O O Hf O O O Hf Hf Hf O Hf O O O Hf Hf O O O O O O O O O O Hf Hf O O O Hf O Ba Yb O O O Ba O O Yb O O O Yb Yb Yb O O O Yb", "tags": "1101110100001111010000111111010101100110101000101111100111111001100000012111212122221221212121112122112121121112211121111222212211221222212111221111111111111111111", "positions_angstrom": [[4.973, 1.84, 13.421], [1.177, 5.276, 11.006], [5.738, 10.232, 6.145], [6.907, 3.698, 14.621], [9.183, 2.659, 15.098], [6.992, 0.515, 11.257], [6.43, 6.566, 7.373], [7.574, 6.339, 11.02], [1.25, 0.537, 7.258], [0.655, 1.933, 5.138], [3.642, 8.702, 6.583], [6.142, 5.999, 8.895], [0.781, 0.413, 14.863], [6.093, 5.858, 10.494], [10.069, 1.291, 8.963], [5.155, 8.934, 10.85], [0.728, 7.141, 7.774], [2.206, 1.644, 9.386], [9.621, 7.134, 5.227], [8.644, 1.46, 8.112], [10.139, 5.967, 7.532], [3.02, 0.403, 5.465], [10.11, 2.681, 16.404], [5.737, 0.716, 14.302], [4.753, 6.645, 11.021], [7.315, 1.071, 14.28], [10.072, 7.388, 11.614], [3.864, 3.07, 13.542], [0.461, 9.756, 5.032], [2.581, 8.958, 16.273], [0.999, 1.764, 8.295], [5.754, 4.341, 10.926], [2.16, 6.698, 7.122], [0.79, 7.402, 9.342], [4.531, 0.944, 10.641], [4.944, 6.432, 6.659], [1.363, 0.512, 5.642], [7.8, 2.443, 9.064], [0.735, 1.191, 13.466], [7.773, 0.113, 7.886], [3.389, 0.491, 9.499], [8.379, 9.39, 5.716], [5.658, 9.884, 13.176], [7.14, 9.61, 6.773], [4.124, 10.233, 6.522], [3.674, 7.267, 7.294], [0.518, 4.015, 16.324], [10.28, 2.947, 6.122], [0.961, 6.85, 10.841], [8.567, 6.929, 12.166], [3.786, 8.079, 10.356], [5.559, 10.37, 11.374], [4.534, 4.564, 13.709], [0.056, 8.493, 7.179], [9.87, 8.713, 5.726], [6.566, 8.439, 13.641], [5.214, 0.278, 15.735], [2.465, 7.472, 11.226], [3.478, 9.435, 17.617], [8.409, 2.711, 12.554], [2.904, 2.733, 14.788], [9.252, 5.818, 6.175], [8.962, 2.128, 6.66], [5.694, 7.104, 13.672], [7.903, 2.599, 14.104], [9.746, 4.379, 5.531], [3.961, 7.389, 8.889], [6.796, 8.162, 7.436], [7.65, 5.815, 6.581], [4.055, 0.388, 8.016], [0.745, 3.134, 7.438], [2.911, 9.528, 9.958], [4.743, 7.129, 22.238], [8.253, 7.329, 20.14], [3.792, 6.246, 14.698], [8.312, 6.058, 18.435], [4.742, 3.245, 23.712], [6.696, 8.658, 19.704], [2.993, 4.541, 23.342], [10.053, 8.88, 19.604], [1.243, 3.246, 23.714], [6.494, 9.792, 23.339], [9.993, 0.762, 21.953], [6.493, 3.292, 21.757], [2.349, 6.001, 13.443], [4.746, 8.497, 23.71], [4.743, 0.438, 23.764], [2.166, 10.184, 15.316], [2.991, 3.29, 21.757], [2.44, 3.266, 16.612], [2.993, 9.792, 23.339], [9.971, 7.465, 18.177], [6.491, 4.541, 23.342], [9.863, 3.393, 19.69], [6.24, 10.136, 18.327], [6.527, 5.029, 18.164], [2.993, 0.764, 21.95], [6.672, 2.209, 18.092], [8.241, 7.128, 22.24], [9.996, 8.542, 21.753], [1.294, 9.739, 19.567], [9.309, 9.946, 17.738], [9.993, 9.789, 23.341], [1.14, 2.459, 20.165], [2.994, 6.014, 21.952], [5.367, 6.347, 16.217], [4.758, 1.959, 20.028], [1.243, 7.128, 22.237], [1.319, 7.971, 16.625], [4.611, 4.506, 19.708], [8.182, 4.554, 19.914], [8.244, 8.496, 23.71], [8.243, 0.438, 23.769], [6.437, 3.547, 19.602], [4.458, 3.441, 17.067], [1.294, 7.207, 19.969], [9.994, 3.289, 21.76], [8.048, 0.783, 18.547], [1.272, 6.25, 17.988], [3.034, 3.067, 19.685], [0.709, 1.512, 16.132], [4.744, 1.878, 22.239], [2.994, 8.541, 21.755], [1.243, 5.687, 23.765], [4.743, 5.688, 23.766], [4.497, 5.307, 17.788], [1.243, 1.878, 22.241], [8.244, 3.247, 23.714], [7.138, 8.669, 15.145], [6.997, 7.69, 17.987], [8.239, 5.687, 23.768], [6.492, 6.014, 21.952], [-0.25, 5.053, 18.683], [6.497, 8.542, 21.754], [1.243, 8.496, 23.708], [6.496, 0.766, 21.951], [1.244, 0.437, 23.767], [2.885, 8.494, 19.552], [9.992, 4.542, 23.343], [2.774, 1.871, 18.042], [4.813, 7.981, 20.068], [8.609, 6.243, 16.396], [8.245, 1.879, 22.242], [9.991, 6.014, 21.954], [0.503, 3.918, 13.275], [6.978, 2.647, 10.904], [10.102, 9.79, 14.819], [3.199, 6.903, 18.32], [7.832, 8.384, 12.593], [9.582, 10.462, 12.094], [8.284, 9.944, 20.052], [2.848, 5.369, 16.23], [5.546, 8.582, 16.665], [2.311, 4.474, 18.448], [3.718, 8.181, 15.399], [8.294, 2.054, 20.132], [3.278, 5.211, 11.715], [4.801, 1.249, 17.708], [7.126, 5.7, 15.027], [8.65, 6.0, 13.45], [9.426, 2.396, 17.848], [2.977, 3.186, 12.209], [9.399, 8.398, 16.276]]}, "run_times": ["melt and quench of 2 cells with the learned potential PET-MAD, 64 runs (163 atoms): 3,443 to 9,035 s each on 4 vCPUs (AMD EPYC, Intel Xeon).", "r²SCAN relaxation in VASP, 128 runs (163 atoms): 1,469 to 5,126 s each on 16 vCPUs (AMD EPYC, Intel Xeon).", "HSE06 single point in VASP, 4 runs (163 atoms): 1,320 to 2,649 s each on 16 vCPUs (AMD EPYC, Intel Xeon)."]}